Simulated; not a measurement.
{"formula": "VMo2", "space_group": "Cmcm", "property": "plasma frequency and Fermi velocity", "method": {"name": "r²SCAN", "program": "The DFT code and BoltzTraP2 26.3.1", "known_error": "In our tests on 28 metals, its plasma frequencies missed the measured ones by 13% in the median and were mostly too high, most of all in the magnets Fe and FeSn, at 1.7 and 2.6 times the measured."}, "notes": ["BoltzTraP2 interpolated the bands from 1008 irreducible k-points. The sums over the Fermi surface are at 300 K, without spin–orbit coupling. The plasma frequency is Drude's, unscreened. All electrons are taken to have one mean free path λ, which isn't calculated. Correlations that make electrons heavier are left out."], "caution": "The crystal's structure or ground state is in some doubt; see the notes after the results.", "values": {"plasma_frequency_eV": 6.85, "rms_fermi_velocity_1e5_m_per_s": 7.2, "resistivity_times_mean_free_path_1e-16_ohm_m2": 8.05, "lowest_plasma_frequency_eV": 6.17, "highest_plasma_frequency_eV": 7.19, "resistivity_times_mean_free_path_along_best_axis_1e-16_ohm_m2": 7.56, "resistivity_times_mean_free_path_along_worst_axis_1e-16_ohm_m2": 9.19}, "structure": {"cell": {"a": 3.094, "b": 13.121, "c": 4.368}, "sites": [["V", "4c", 0, 0.0814, 0.25], ["Mo", "4c", 0, 0.4179, 0.25], ["Mo", "4c", 0, 0.7507, 0.25]], "relaxed_in": "r²SCAN", "starting_structure": "a calculated one from the Alexandria database"}, "ground_state": {"method": "r²SCAN", "program": "dft", "energy_above_hull_meV_per_atom": 9, "magnetic_order": "none"}, "notes_on_the_results": {"notes": ["The plasma frequency is 7.19 eV along a, 7.14 along c and 6.17 along b, with a root mean square of 6.85. On their own k-mesh, these sums have 0.51 states per eV and atom at the Fermi level.", "The resistivity times λ is 7.56 × 10⁻¹⁶ Ω m² along a, 7.60 along c and 9.19 along b, with a harmonic mean of 8.05.", "The remaining notes are on the crystal's structure and ground state.", "The crystal lies 9 meV per atom above another structure of this formula, one from Alexandria in space group I4/mmm."]}, "run_times": {"this_property": ["r²SCAN single point with band energies, 3 runs (6 atoms, 560 k-points): from 11 s (bands at 168 k-points) to 27 s (bands at 320 k-points) on 4 vCPUs (Intel Xeon), summing to 53 s.", "r²SCAN single point with band energies, 2 runs (6 atoms, 560 k-points): 10 s (bands at 375 k-points) and 13 s (bands at 1,008 k-points) on 16 vCPUs (Intel Xeon).", "BoltzTraP2, band interpolation and Boltzmann transport, 3 runs (6 atoms, 9 bands): from 15 s (168 irreducible k-points) to 20 s (1,008 irreducible k-points) on 4 vCPUs (Intel Xeon), summing to 52 s.", "Together these used 13 vCPU-minutes."]}}